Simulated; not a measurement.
{"film": "amorphous In–Ga–Zn oxide (In:Ga:Zn = 2:3:1)", "defect": "an oxygen vacancy", "series": "Oxygen vacancies in amorphous In–Ga–Zn oxide (In:Ga:Zn = 2:3:1), from site to site", "method": "Plane-wave PAW DFT in our DFT code, at the one k-point (¼, ¼, ¼) and at the film's own fixed lattice. r²SCAN found the structures, with the middle of a smooth cutoff at 330 eV in the searches and then at 540 eV. HSE06, DD-PBE0 and HISS are single points at those structures, at 510 eV. DD-PBE0 has 1/ε∞ = 0.282 of exact exchange, by the film's calculated ε∞, and HISS is a double range-separated hybrid. An even number of electrons was relaxed without spin, and then tested for a lower magnetic state in r²SCAN, but in the hybrids only at saddles with a narrow gap. \"HSE06, relaxed\" is no single point, but has each structure converged again in HSE06. At each charge DFT relaxed starting structures about the site, and for a full shell that stayed there a learned potential proposed more. The lowest form at the site was taken, which needn't be the lowest in the cell. Where hops were searched, it then settled, step by step, into any lower minimum that it reaches with its electrons kept, either over less than 0.2 eV or, if that minimum is no hop away, by a way no higher than its lowest hop. Values are for the settled form unless they say otherwise. A vacancy lies at that O site of the perfect film which is left over when all O are matched to those by the least movement, so it can move while trapped electrons stay on some of the same metals. An ionised one often settles at another site, and its main level then includes that move. Annealing, which wasn't done, would let an ionised one find lower sites and the glass close up further about it, and so raise its levels. A formation energy has the Fermi level at the conduction edge, counts O from ½O₂ and H from ½H₂ at rest, and has Kumagai and Oba's correction for a charge's images. A level (q/q′) is the Fermi level at which those charges tie. Levels are counted from the same method's conduction edge in the perfect cell, with its atoms at rest, so a negative one is in the gap and a positive one in the band. That edge is at Γ, from a 2×2×2 mesh. Electrons that spread over more than a quarter of the atoms are the band's, and give no value. Atoms' shares and charges, lengths and harmonic wavenumbers are r²SCAN's. A free energy adds the ideal gas and three modes for each atom that comes or goes, and no other change in the film's vibrations or edges. To see whether the glass itself had relaxed, each full shell's form was undone, with any missing O put back in the best of up to 25 holes. A form one hop away wasn't, and may include such a gain. It's the end of one of the lowest few hops, and others may end lower. In, Ga and Zn count as bonded to O within 2.65, 2.35 and 2.5 Å, and to H within 2.45, 2.2 and 2.25. A bond to O is broken or made if it passes that by 0.15 Å on both sides. Coordinates are in Å from the O, the vacant site, the H or the middle of two H.", "film's_making": "The film is modelled by 8 cubic, periodic and stoichiometric cells of 174 atoms, with no surface and no hydrogen of their own. A learned potential cooled each from a melt, at 10 K/ps from 1,900 to 700 K, at no pressure. r²SCAN relaxed the cells to zero pressure, though a cube keeps a shear stress of about 1 GPa, and aged them: it put a vacancy (neutral, and +2) or a proton at each O, or a hydride beside each metal atom, relaxed, undid that and relaxed again, and kept any form that was over 0.04 eV lower with no O–O or metal–metal bond. A wider search can still find lower ones. A sputtered or ALD film isn't made so, and its structure may differ.", "known_errors": "At 34 sites r²SCAN's search was repeated with twice the effort and another seed. Of their 60 forms, 49 kept their energy within 0.05 eV. Seven came out lower, by up to 0.4 eV (about 30% of r²SCAN's gap), and four higher, by up to 0.75. Forms in five compositions were relaxed again in cells eight times as large, in r²SCAN at the lower cutoff and with no new search. Some bare vacancies then gave their electrons to the band, and fell by 0.4 to 1.5 eV (30% of r²SCAN's gap or more), so the small cell can hold forms that a film wouldn't. They were all three neutral ones whose filled level lay within 0.3 eV of the conduction edge, three of 13 from there to 0.7, and seven of nine at +1 within 0.6, but none of 13 deeper forms. With electrons kept at the defect, 39 levels moved by 0.05 eV (root mean square; 4% of that gap), and 81 formation energies by 0.06, but 20 others, in which more than five atoms move over 0.5 Å, by 0.18 (15%). At the same structures, 16 r²SCAN levels differed in VASP by 0.04 eV, and 40 formation energies by 0.07 (root mean squares; 3 and 5% of the gap). From each method's conduction edge, 29 levels lay on average 0.57 eV higher in r²SCAN than in the RPA with G₀W₀'s edge, and 0.40 higher in HSE06 (19 and 14% of G₀W₀'s gap). DD-PBE0's and HISS's differed from the RPA's by 2 and 5% of it (root mean squares), though their gaps are 17% wider. Where the ionised vacancy barely stays at its site, how far it settles depends on the search. ", "lab_check": "We found no measured thermodynamic level or formation energy of this defect in an amorphous film, so those and their trends with composition are unchecked. In crystalline ZnO, each method makes the vacancy deep, with no stable +1 charge, as is observed. Its filled level's depth there was 32% (1.0 eV) less than its absorption peak's energy in HSE06, which misses our bar of 0.8 eV, and 9 to 11% less in DD-PBE0 and HISS. With no bar set, 53 neutral vacancies' filled levels in amorphous InGaZnO₄ were compared with the mean optical depths of states in two sorts of transistor, which were put down to vacancies only by comparison with DFT. On average HSE06's were 17 and 31% too shallow, DD-PBE0's 36 and 13% too deep, and HISS's within 15%. HSE06's gap of amorphous InGaZnO₄ is 21% under measured ones, and DD-PBE0's and HISS's are 8 to 9% over.", "cell": {"atoms": "In24 Ga36 Zn12 O102", "side_Å": 13.13, "film's_density_g/cm³": 5.81}, "site": "cell 6, site 147 (InGa2), an O that was chosen at random, apart from its cell's others", "that_O_in_the_perfect_film": {"its_metals_(and_how_many_O_each_has)": "Ga at 1.81 Å (4 O), Ga at 2.01 Å (5 O), In at 2.11 Å (6 O)", "Bader_charge_e": -1.29, "electron's_potential_energy_over_the_mean_at_O_eV": 0.4, "atoms_within_3.5_Å_xyz": "O 0.00 0.00 0.00; Ga 0.97 1.52 0.12; Ga 0.52 -0.81 1.77; In 0.46 -1.61 -1.28; O 1.58 0.85 1.92; O 1.00 -2.32 0.74; O -2.52 1.24 1.16; O -0.94 -0.59 2.87; O 0.09 3.07 0.34; O 2.48 -0.83 -1.67; O -0.07 2.14 -2.30; Ga -1.17 0.77 -2.86; O -0.39 -0.83 -3.09; O -1.46 -2.71 -0.97; O 2.67 1.91 -0.50; O -2.82 0.14 -2.07"}, "cell's_gap_eV": {"r²SCAN": 1.62, "HSE06": 2.73, "DD-PBE0": 3.75, "HISS": 3.71, "HSE06, relaxed": 2.79}, "calculated_static_permittivity_in_the_correction": 12.9, "charges": [{"charge": "+2", "starting_structures": "29, of which 2 went to another place or bonding", "has_settled_at_another_O_site": {"its_metals_(and_how_many_O_each_has)": "Ga at 1.84 Å (4 O), Ga at 1.93 Å (5 O), In at 2.19 Å (6 O)", "Bader_charge_e": -1.33, "electron's_potential_energy_over_the_mean_at_O_eV": 0.44}, "from_the_chosen_site_Å": 3.1, "film's_change": {"furthest_move": "O by 2.94 Å", "move_over_0.5_Å": "5 O and 3 Ga", "bonds_broken": "3 Ga–O", "bonds_made": "2 In–O, 4 Ga–O and 1 Zn–O"}, "atoms_within_3.5_Å_xyz": "O 0.04 1.33 -1.15; Ga 0.65 -0.32 -1.79; O 1.31 -1.65 -0.69; Ga 1.28 1.92 0.04; In -2.32 -0.91 0.36; O 2.61 0.73 0.39; O -2.56 1.10 0.86; O -1.40 -2.49 -0.62; In 2.36 -1.34 1.18; O -1.42 -1.24 2.31; O 0.31 2.63 1.45; O 1.33 -0.46 2.79; O -0.48 -1.08 -2.94; Ga -1.52 2.27 1.76; O -3.01 -0.11 -1.47; O 2.27 0.32 -2.52; O 0.81 -2.88 1.76", "formation_energy_eV": {"r²SCAN": 3.3, "HSE06": 3.46, "DD-PBE0": 4.33, "HISS": 4.39, "HSE06, relaxed": 3.51}, "of_which_the_images'_correction_in_r²SCAN_eV": 0.44, "formation_energy_at_the_chosen_site,_before_it_settles_eV": {"r²SCAN": 3.77, "HSE06": 3.94, "DD-PBE0": 4.83, "HISS": 4.91, "HSE06, relaxed": 3.99}}, {"charge": "+1", "starting_structures": "2, of which 1 gave electrons to the conduction band", "trapped_electrons": {"of_the_highest_filled_level": "Ga with 3 O has 33% (and gains 0.51 e), In with 5 O has 8% (and gains 0.14 e)", "closest_of_those_metals": "Ga–In at 3.33 Å, against 3.47 in the perfect film"}, "film's_change": {"furthest_move": "Ga by 0.34 Å"}, "trapped_electrons'_Kohn–Sham_level_eV": {"r²SCAN": -0.94, "HSE06": -1.51, "DD-PBE0": -2.43, "HISS": -2.14, "HSE06, relaxed": -1.5}, "formation_energy_eV": {"r²SCAN": 4.02, "HSE06": 4.11, "DD-PBE0": 4.6, "HISS": 4.82, "HSE06, relaxed": 4.14}, "of_which_the_images'_correction_in_r²SCAN_eV": 0.11}, {"charge": "0", "starting_structures": "31, of which 6 gave electrons to the conduction band", "trapped_electrons": {"of_the_highest_filled_level": "Ga with 3 O has 29% (and gains 0.83 e), In with 5 O has 13% (and gains 0.33 e)", "closest_of_those_metals": "Ga–In at 2.84 Å, against 3.47 in the perfect film"}, "film's_change": {"furthest_move": "Ga by 0.40 Å"}, "atoms_within_3.5_Å_xyz": "Ga 0.85 1.22 -0.08; In 0.49 -1.37 -1.19; Ga 0.63 -0.89 2.14; O 1.01 -2.12 0.83; O 1.48 0.77 1.93; O 0.10 2.86 0.25; O -2.48 1.20 1.15; O -1.43 -2.60 -0.89; O -0.97 -0.62 2.92; O 2.60 -0.88 -1.62; O -0.37 -0.82 -3.10; O 2.70 1.81 -0.38; Ga -1.17 0.79 -2.96; O -0.12 2.20 -2.43", "trapped_electrons'_Kohn–Sham_level_eV": {"r²SCAN": -0.91, "HSE06": -1.51, "DD-PBE0": -2.42, "HISS": -2.07, "HSE06, relaxed": -1.55}, "formation_energy_eV": {"r²SCAN": 3.6, "HSE06": 3.45, "DD-PBE0": 3.51, "HISS": 3.85, "HSE06, relaxed": 3.44}}], "level_(+2/0)_from_the_conduction_edge_eV": {"r²SCAN": 0.15, "HSE06": 0.0, "DD-PBE0": -0.41, "HISS": -0.27, "HSE06, relaxed": -0.03}, "stable_charge_at_the_conduction_edge,_before_any_hop": {"r²SCAN": "+2", "HSE06": "0", "DD-PBE0": "0", "HISS": "0", "HSE06, relaxed": "0"}, "those_methods_agree_on_it": false, "levels_with_every_charge_at_the_chosen_site_eV": {"(+2/0)": {"r²SCAN": -0.09, "HSE06": -0.25, "DD-PBE0": -0.66, "HISS": -0.53, "HSE06, relaxed": -0.27}, "(+2/+1)": {"r²SCAN": 0.25, "HSE06": 0.17, "DD-PBE0": -0.24, "HISS": -0.09, "HSE06, relaxed": 0.15}, "(+1/0)": {"r²SCAN": -0.42, "HSE06": -0.66, "DD-PBE0": -1.09, "HISS": -0.97, "HSE06, relaxed": -0.69}}, "correlation_energy_U_there,_the_second_electron's_level_less_the_first's_eV": {"r²SCAN": -0.67, "HSE06": -0.83, "DD-PBE0": -0.85, "HISS": -0.88, "HSE06, relaxed": -0.84}, "note_on_the_runs": "A run of rough relaxations has up to four, with the time of all and the steps of the longest.", "run_times": ["rough r²SCAN relaxations of a search, in our DFT code, 35 runs (173 to 174 atoms): 66 to 1,285 s each on 4 vCPUs (AMD EPYC, Intel Xeon).", "relaxations with a learned potential, and not DFT, 2 runs (173 atoms): 5 to 7 s each on one shared H100.", "r²SCAN relaxation and single point, in our DFT code, 6 runs (173 to 174 atoms): 164 to 944 s each on 8 vCPUs (AMD EPYC, Intel Xeon).", "single points in HSE06, DD-PBE0, HISS, with the search for lower states, in our DFT code, 5 runs (173 to 174 atoms): 43 to 91 s each on one H100.", "HSE06 relaxation and single point, in our DFT code, 5 runs (173 to 174 atoms): 25 to 56 s each on one H100.", "the molecule O₂ in each method, in our DFT code (2 atoms): 42 s on one H200.", "r²SCAN force constants by finite differences, in our DFT code (174 atoms): 238 s on 8 vCPUs (AMD EPYC).", "single points in r²SCAN, HSE06, DD-PBE0, HISS, with the search for lower states, in our DFT code (174 atoms): 141 s on one H100.", "single points in HSE06, with the search for lower states, in our DFT code (174 atoms): 43 s on one H100."]}